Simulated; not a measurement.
{"material": "amorphous In₇₃Al₁₃Sn₈Ga₆ oxide", "nominal_atomic_percent": {"Al": 5.12, "Ga": 2.36, "In": 28.74, "O": 60.63, "Sn": 3.15}, "how_its_cells_were_made": "The learned potential PET-MAD-S 1.6 cooled 6 melts of about 100 atoms (starting temperature 2900 to 3600 K) at 64 to 79 K/ps, with its pressure corrected to DFT's, to 45% of their starting temperature, and then to 300 K in a few ps. VASP, in r²SCAN+rVV10 without spin, then relaxed each glass's atoms and volume at 0 K. Springs kept the hot anions from pairing. So fast a quench leaves more disorder than a real glass has, and the composition may really crystallise or unmix.", "cell": "Number 6 of 6. One cell's values scatter about the glass's.", "atoms_in_the_cell": {"Al": 5, "Ga": 2, "In": 29, "O": 60, "Sn": 3}, "structure": {"method": "A learned potential's quench, last relaxed in r²SCAN+rVV10 by our DFT code.", "cubic_cell_side_angstrom": 10.831, "positions_angstrom": {"Al": [[5.58, 1.6, 8.29], [6.68, 6.02, 3.67], [6.76, 4.64, 1.01], [9.96, 2.07, 0.77], [4.38, 10.62, 2.33]], "Ga": [[3.75, 9.84, 7.66], [6.79, 8.71, 1.33]], "In": [[10.63, 4.99, 5.78], [2.18, 8.95, 10.49], [5.78, 3.86, 6.02], [6.14, 8.86, 9.13], [2.27, 5.23, 0.2], [8.23, 3.39, 3.32], [1.0, 2.91, 2.88], [2.83, 1.66, 0.08], [10.7, 6.83, 8.78], [3.08, 5.18, 4.89], [9.13, 9.48, 6.98], [1.1, 8.7, 5.73], [6.44, 0.3, 5.37], [7.6, 4.76, 8.48], [6.69, 1.06, 0.75], [9.37, 7.64, 3.74], [9.73, 1.46, 5.5], [10.74, 3.72, 8.82], [1.42, 7.16, 2.86], [3.25, 6.47, 7.86], [8.72, 10.66, 3.07], [0.9, 0.66, 8.0], [4.22, 8.41, 4.79], [4.58, 3.33, 2.44], [4.41, 7.1, 1.74], [9.44, 5.71, 0.76], [6.74, 7.34, 6.23], [8.54, 1.4, 8.62], [1.16, 10.67, 2.39]], "O": [[6.76, 1.38, 9.62], [10.59, 8.07, 7.18], [5.09, 5.05, 1.3], [8.66, 8.86, 1.94], [3.88, 4.58, 6.75], [7.69, 5.12, 10.46], [3.83, 8.93, 2.85], [9.36, 3.5, 5.07], [3.04, 10.03, 5.95], [0.8, 1.53, 1.04], [10.22, 2.14, 7.49], [7.76, 1.38, 4.11], [9.83, 10.51, 9.05], [7.82, 5.35, 2.26], [4.0, 3.24, 4.42], [4.58, 1.5, 1.39], [5.13, 1.71, 6.41], [9.48, 7.51, 10.31], [7.46, 9.64, 10.56], [5.92, 9.17, 5.65], [6.44, 4.24, 4.09], [2.59, 3.53, 1.38], [4.16, 2.27, 9.11], [0.21, 6.82, 4.83], [1.27, 4.18, 4.46], [4.76, 0.42, 4.01], [0.44, 9.5, 0.71], [9.91, 3.44, 1.92], [1.83, 7.45, 9.06], [2.41, 10.34, 8.88], [5.23, 6.48, 4.78], [4.47, 8.14, 8.0], [2.98, 10.48, 0.99], [8.0, 6.49, 4.78], [7.67, 8.24, 7.86], [6.17, 10.33, 2.03], [1.27, 4.7, 7.45], [2.29, 1.28, 3.47], [5.38, 8.12, 0.14], [10.42, 6.58, 2.26], [8.09, 0.49, 6.73], [3.33, 4.94, 9.32], [2.74, 7.2, 5.86], [0.27, 5.19, 10.34], [0.11, 10.6, 6.27], [2.29, 1.9, 6.72], [2.44, 7.21, 0.88], [1.54, 2.39, 9.31], [9.53, 5.23, 7.82], [0.94, 9.03, 3.63], [8.89, 0.67, 1.06], [6.86, 2.97, 1.6], [3.09, 6.0, 3.03], [6.88, 2.95, 7.7], [8.8, 9.38, 4.77], [10.44, 1.01, 3.52], [5.3, 10.63, 8.23], [6.27, 5.6, 7.23], [9.41, 2.7, 10.07], [6.31, 7.43, 2.6]], "Sn": [[3.39, 1.35, 5.15], [9.43, 9.47, 10.82], [2.86, 3.38, 8.03]]}}, "density": {"method": "The volume that VASP's r²SCAN+rVV10 gave after the learned potential's quench.", "known_error": "It was 4% from the measured density (root mean square) in 45 oxide glasses and dense films.", "g_per_cm3": 6.43}, "thermal_conductivity": {"method": "Calculated by the harmonic theory of Allen and Feldman, in r²SCAN+rVV10 without spin, by our plane-wave PAW DFT code. That relaxed the cell's atoms again at its volume, to 0.003 eV/Å, and found its force constants by perturbation theory, at 500 eV and Γ. They were interpolated to 4×4×4 wavevectors, with the long-ranged forces of the Born charges. A mode's diffusivity sums its couplings to the others by the heat flux, and we gave that sum's delta function a Gaussian's standard deviation of 1.1 meV, which is four spacings of the lower half of the modes. The modes have Bose–Einstein statistics, and the structure is frozen at every temperature. Anharmonicity, the long free paths of sound waves, any electrons' heat and a film's interfaces are left out.", "known_error": "It usually reads low, and it failed its check on films. For about 55 bulk oxide glasses at room temperature, it gave a median 0.8 of the measured value, and 0.65 to 1.1 for eight in ten. About a quarter of those were measured as diffusivities, which we multiplied by our own heat capacities. For 19 oxide and nitride films the median was 0.8 too, but that range was 0.5 to 1.6, and it predicted the changes between one laboratory's films no better than assuming none. In–Zn and In–Ga–Zn oxides read 0.45 to 0.75, and no oxide of Hf or Zr could be checked. Other temperatures are nearly unchecked, and the cold values can be much lower still, as Si₃N₄'s was at 100 K.", "at_300_k_w_per_m_k": 0.777, "along_x_y_and_z_at_300_k_w_per_m_k": [0.756, 0.768, 0.806], "by_temperature_w_per_m_k": {"100 K": 0.438, "150 K": 0.572, "200 K": 0.666, "250 K": 0.731, "300 K": 0.777, "400 K": 0.832, "500 K": 0.862, "600 K": 0.879}}, "dielectric_response": {"method": "Perturbation theory in r²SCAN+rVV10 by our DFT code, on a shifted 2×2×2 mesh, with the ions' part from the harmonic modes at Γ. One soft mode can dominate that part in a cell.", "known_error": "These weren't themselves checked against measurements. In 356 oxide cells both constants were a median 2% above those of a method in VASP, whose static constant erred by about 25% against measured oxides. That one was 1.6 to 1.8 times too high for five of nine films with much La or Zr, and only 0.4 to 0.6 of the four highest measured constants, those of Nb₂O₅, SrTa₂O₆, LaLuO₃ and a bismuth borate.", "electronic_dielectric_constant": 4.22, "static_dielectric_constant": 16.1, "mean_born_charges_e": {"Al": 2.88, "Ga": 2.83, "In": 3.26, "O": -2.11, "Sn": 4.06}}, "run_times": ["r²SCAN+rVV10 relaxation, perturbation theory with a field and Allen–Feldman sums in our DFT code (99 atoms): 685 s on 16 vCPUs (AMD EPYC)."]}